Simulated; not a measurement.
{"formula": "C18H20Cl6N2O2Pt", "space_group": "P-1", "property": "effective masses", "method": {"name": "r²SCAN+rVV10 without spin–orbit coupling or phonons, as the bare bands' conductivity masses, averaged over each edge's carriers at 300 K", "program": "The DFT code and BoltzTraP2 26.3.1"}, "notes": ["A carrier's mass is the harmonic mean over directions.", "The distance to the next band is the least at one k-point, among the states within 0.1 eV of the edge.", "Spin–orbit coupling on its heavy atoms can change the masses markedly.", "Values are capped at 50 mₑ. A heavier mass is only rough, and the interpolation's noise can make it far too light.", "Coordinates of k are in the reciprocal axes of the conventional cell.", "The remaining notes are on the crystal's structure and ground state.", "In a crystal of molecules, the gap in r²SCAN+rVV10 was typically 35 to 45% narrower than by G₀W₀ in our tests.", "With spin–orbit coupling a gap in r²SCAN+rVV10 is usually too narrow, so it needn't be nearer the real one than the gap without."], "caution": "Some of these results are doubtful; see the notes after them.", "structure": {"cell": {"a": 7.037, "b": 7.994, "c": 10.629, "alpha": 80.38, "beta": 68.76, "gamma": 79.21}, "sites": [["N", "2i", 0.359, 0.4954, 0.2812], ["H", "2i", 0.1129, 0.4251, 0.7426], ["H", "2i", 0.1317, 0.1973, 0.6034], ["H", "2i", 0.1689, 0.7187, 0.7529], ["H", "2i", 0.2227, 0.1048, 0.3714], ["H", "2i", 0.3159, 0.9043, 0.5429], ["H", "2i", 0.2998, 0.3008, 0.9555], ["H", "2i", 0.3767, 0.3072, 0.1668], ["H", "2i", 0.4078, 0.8013, 0.3168], ["H", "2i", 0.4313, 0.573, 0.1922], ["H", "2i", 0.486, 0.8009, 0.0542], ["Pt", "1a", 0, 0, 0], ["C", "2i", 0.1753, 0.5085, 0.6505], ["C", "2i", 0.1956, 0.2812, 0.5115], ["C", "2i", 0.207, 0.6713, 0.6558], ["C", "2i", 0.2248, 0.4468, 0.524], ["C", "2i", 0.247, 0.2292, 0.3851], ["C", "2i", 0.2894, 0.7776, 0.5354], ["C", "2i", 0.3081, 0.5561, 0.4039], ["C", "2i", 0.3312, 0.3403, 0.2695], ["C", "2i", 0.34, 0.722, 0.4101], ["O", "2i", 0.4386, 0.3143, 0.9473], ["Cl", "2i", 0.0467, 0.7012, 0.0147], ["Cl", "2i", 0.1802, 0.9851, 0.1486], ["Cl", "2i", 0.3055, 1.0048, 0.8146]], "relaxed_in": "r²SCAN+rVV10", "starting_structure": "a measured one from the Crystallography Open Database"}, "values": {"electron_mass_mₑ": 1.7, "electron_masses_by_direction_mₑ": {"along b": 0.64, "at 12° from a": 6.2, "at 3° from the normal to the ab plane": "over 50"}, "electron_density_of_states_mass_mₑ": 4.0, "effective_density_of_conduction_states_at_300_K_per_cm3": 2e+20, "conduction_bottom_at": "zone-boundary point k = (0, 0, 0.5)", "distance_to_the_next_conduction_band_eV": 0.02, "hole_mass_mₑ": 9.8, "hole_masses_by_direction_mₑ": {"at 8° from b": 6.4, "at 19° from the normal to the bc plane": 9.8, "at 14° from [1−11]": 22}, "hole_density_of_states_mass_mₑ": 9.7, "effective_density_of_valence_states_at_300_K_per_cm3": 7.6e+20, "valence_top_at": "zone-boundary point k = (0.5, 0, 0.5)", "distance_to_the_next_valence_band_eV": 0.0}, "ground_state": {"method": "r²SCAN+rVV10", "program": "dft", "energy_above_hull_meV_per_atom": 150, "magnetic_order": "none"}, "notes_on_the_results": {"notes": ["Electrons, whose edge lies at the zone-boundary point k = (0, 0, 0.5): 0.64 mₑ along b, 6.19 at 12° from a and 78 at 3° from the normal to the ab plane, with a harmonic mean of 1.72. Their density-of-states mass, with all bands and valleys, is 4.03 mₑ. At the edge's own wavevector, the next band lies 0.25 eV higher. Among the states within 0.1 eV of the edge, that vertical distance falls to about 0.02 eV.", "HSE06 puts the valence top at zone-boundary point k = (0, 0.5, 0.5), so the holes' masses may differ from these."], "on_the_method": {"known_error": "We have no test on crystals of molecules or on bands as narrow as its holes', whose masses depend strongly on the functional, and whose real carriers often hop as small polarons."}}, "run_times": {"this_property": ["r²SCAN+rVV10 single point with band energies, 5 runs (49 atoms, 18 k-points): from 19 s (bands at 58 k-points) to 2.4 min (bands at 320 k-points) on 16 vCPUs, summing to 5.0 min.", "BoltzTraP2, band interpolation and Boltzmann transport (49 atoms, 12 bands, 577 irreducible k-points): 10 s on 4 vCPUs (AMD EPYC).", "Together these used 80 vCPU-minutes."]}}